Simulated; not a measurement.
{"material": "amorphous Ga₇₄Zn₂₆ oxide", "family": "amorphous oxide semiconductors", "design": {"base": "Ga", "second": "Zn", "second_percent": 26, "third": null, "third_percent": 0, "fourth": null, "fourth_percent": 0}, "nominal_atomic_percent": {"Ga": 31.22, "O": 57.81, "Zn": 10.97}, "method": "One cell of this glass, which learned potentials quenched from the melt and DFT then relaxed. One cell's values scatter about the glass's. Springs kept the hot anions from pairing. So fast a quench leaves more disorder than a real glass has, and the composition may really crystallise or unmix. VASP then calculated the cells in r²SCAN+rVV10 at one k-point, without spin. A cell counts as relaxed if no force is over 0.15 eV/Å. A learned potential proposes how the ions follow a strain or a field, and directions in which it slides are pinned. That can leave one cell's modulus a fifth too high. The moduli are Voigt's averages, an upper bound. Neighbours are counted within 1.32 times the cation's usual distance to its three nearest anions, and their means are over the cations. The mean bond length averages each kind of bond's median. The formation energy is from the elements' crystals and molecules, whose runs had their own cutoff and k-meshes, with no correction. The electrons' responses are plain r²SCAN's. The spectrum is of independent electrons on a finer mesh, with the empty bands raised by HSE06's shift. Tauc's line is fitted where α is 30,000 to 200,000 per cm, and no gap is given where it ends well below the cells' lowest transitions. The index is at 633 nm, from ε∞ in a finite field, with that spectrum's dispersion.", "check_against_measurements": {"summary": "Against measurements on dense films and bulk glasses of oxides and oxynitrides, this method's mean error, and its root-mean-square error in a change, were: density 1% low and 5% (45 cases); Young's modulus 18% low and 21% (29 cases); index 1% high and 3% (34 cases); dielectric constant κ 3% low and 37% (76 cases); Tauc gap 13% low and 23% (31 cases, and 1 with no value). Over amorphous materials of all sorts, they were 1% high and 2% for 50 bond lengths, and 1% high and 13% for 53 coordination numbers. No formation energy or thermal conductivity was compared.", "properties": {"density": {"bar": "met", "least_change_taken_as_resolved": "12%"}, "Young's modulus": {"bar": "missed, with an error in a change of 21% (23% among films), against a bar of 11% and 64% for predicting no change", "least_change_taken_as_resolved": "26%"}, "refractive index": {"bar": "missed, with an error in a change of 4.1% among films, against a bar of 3.5% and 19% for predicting no change", "least_change_taken_as_resolved": "7%"}, "dielectric constant κ": {"bar": "missed, with an error in a change of 37% (45% among films), against a bar of 15% and 90% for predicting no change", "least_change_taken_as_resolved": "57%"}, "mean bond length": {"bar": "missed, with an error in a change of 2.7% among films, against a bar of 2% and 22% for predicting no change", "least_change_taken_as_resolved": "4%"}, "mean coordination number": {"bar": "missed, with an error in a change of 13% (15% among films), against a bar of 10% and 69% for predicting no change", "least_change_taken_as_resolved": "17%"}}}, "atoms_in_the_cell": {"Ga": 32, "O": 59, "Zn": 11}, "density_g_per_cm3": 5.232, "youngs_modulus_gpa": 106.763, "mean_coordination": 4.326, "mean_bond_length_angstrom": 1.9, "formation_energy_ev_per_atom": -1.896, "bulk_modulus_gpa": 104.246, "shear_modulus_gpa": 40.157, "failures": [], "structure_from_the_learned_potential": {"cubic_cell_side_angstrom": 10.753, "positions_angstrom": {"Ga": [[0.209, 1.175, 4.878], [2.829, 6.729, 6.727], [5.831, 6.808, 5.601], [1.193, 9.033, 1.061], [3.552, 0.971, 8.921], [8.933, 9.948, 1.124], [10.635, 4.36, 0.551], [3.112, 1.14, 5.963], [6.368, 0.589, 2.192], [2.508, 6.244, 1.324], [6.082, 9.127, 0.254], [6.192, 8.056, 8.169], [7.765, 5.423, 8.076], [5.48, 2.523, 10.402], [8.45, 10.072, 7.22], [4.781, 8.256, 2.801], [9.188, 6.096, 5.543], [7.305, 7.055, 2.478], [7.725, 1.021, 4.519], [0.312, 5.641, 8.241], [9.172, 7.959, 9.615], [3.272, 8.519, 9.448], [10.686, 6.985, 2.839], [8.789, 9.211, 4.229], [2.755, 3.675, 7.067], [3.894, 5.309, 3.779], [0.154, 8.43, 6.826], [10.37, 4.09, 3.84], [6.3, 1.529, 7.272], [8.644, 2.426, 1.466], [2.082, 2.945, 2.58], [4.596, 5.416, 9.393]], "O": [[5.932, 7.697, 1.393], [8.02, 8.483, 8.1], [2.42, 4.709, 2.891], [4.755, 0.537, 6.509], [6.733, 1.708, 0.76], [2.563, 8.012, 0.361], [5.858, 0.753, 3.946], [3.602, 6.851, 2.732], [9.536, 0.21, 4.233], [3.436, 5.298, 0.111], [9.579, 7.987, 5.531], [3.403, 6.969, 8.46], [6.212, 7.499, 3.927], [7.773, 2.25, 3.084], [0.712, 4.634, 9.663], [4.005, 9.349, 4.001], [1.688, 5.22, 6.955], [7.703, 10.01, 2.555], [9.584, 0.875, 1.172], [5.307, 1.61, 8.785], [10.707, 5.867, 4.294], [9.818, 3.843, 2.144], [3.66, 1.913, 10.59], [7.561, 10.011, 5.506], [0.757, 2.643, 3.88], [3.385, 2.932, 5.503], [10.235, 8.811, 0.325], [5.416, 8.333, 6.549], [5.381, 4.269, 3.821], [0.986, 8.502, 2.872], [7.842, 9.195, 10.592], [4.097, 6.053, 5.531], [8.888, 3.507, 10.699], [8.968, 7.816, 2.906], [6.054, 6.24, 8.523], [10.544, 1.642, 9.345], [8.784, 4.315, 4.798], [10.375, 2.13, 6.322], [5.862, 4.282, 10.329], [7.118, 2.218, 5.786], [3.508, 1.868, 2.79], [0.019, 7.513, 8.457], [7.689, 3.569, 8.064], [9.586, 5.326, 7.207], [1.29, 3.018, 0.887], [1.783, 8.082, 6.052], [7.793, 0.757, 8.086], [8.533, 6.21, 9.704], [7.593, 5.36, 2.061], [2.36, 1.795, 7.64], [0.584, 6.091, 1.34], [3.708, 4.005, 8.558], [1.679, 0.008, 1.119], [1.762, 0.194, 5.168], [5.072, 10.204, 1.387], [7.381, 6.093, 6.228], [10.301, 10.107, 7.18], [5.161, 8.877, 9.469], [2.674, 10.143, 8.938]], "Zn": [[4.837, 2.451, 4.103], [3.456, 0.586, 1.371], [5.392, 9.898, 5.284], [0.535, 1.24, 0.242], [2.497, 3.697, 10.187], [7.263, 4.121, 3.542], [7.553, 4.981, 0.179], [2.141, 9.123, 4.36], [8.765, 3.186, 6.458], [8.799, 2.305, 9.096], [0.449, 1.029, 7.744]]}}, "structure_relaxed_by_dft": {"cubic_cell_side_angstrom": 10.732, "positions_angstrom": {"Ga": [[0.2, 1.163, 4.869], [2.828, 6.719, 6.711], [5.813, 6.802, 5.57], [1.197, 9.013, 1.072], [3.546, 0.96, 8.892], [8.926, 9.917, 1.129], [10.617, 4.351, 0.546], [3.103, 1.142, 5.933], [6.353, 0.579, 2.2], [2.501, 6.226, 1.331], [6.072, 9.099, 0.238], [6.171, 8.051, 8.141], [7.738, 5.41, 8.064], [5.464, 2.518, 10.395], [8.432, 10.053, 7.202], [4.768, 8.285, 2.76], [9.169, 6.087, 5.53], [7.283, 7.034, 2.459], [7.708, 1.024, 4.526], [0.311, 5.632, 8.228], [9.158, 7.945, 9.597], [3.251, 8.505, 9.426], [10.663, 6.964, 2.836], [8.742, 9.183, 4.216], [2.746, 3.674, 7.04], [3.881, 5.309, 3.768], [0.155, 8.423, 6.804], [10.387, 4.086, 3.846], [6.297, 1.576, 7.27], [8.643, 2.42, 1.474], [2.093, 2.925, 2.571], [4.579, 5.412, 9.383]], "O": [[5.919, 7.647, 1.35], [8.003, 8.46, 8.076], [2.406, 4.705, 2.876], [4.748, 0.56, 6.505], [6.719, 1.678, 0.756], [2.575, 7.998, 0.371], [5.844, 0.752, 3.952], [3.593, 6.863, 2.734], [9.504, 0.203, 4.227], [3.42, 5.271, 0.116], [9.551, 7.977, 5.517], [3.388, 6.942, 8.455], [6.208, 7.529, 3.909], [7.75, 2.243, 3.081], [0.719, 4.607, 9.632], [3.991, 9.357, 3.996], [1.673, 5.216, 6.93], [7.679, 9.968, 2.555], [9.581, 0.865, 1.189], [5.304, 1.591, 8.787], [10.72, 5.863, 4.307], [9.811, 3.833, 2.154], [3.64, 1.897, 10.574], [7.525, 9.991, 5.503], [0.774, 2.62, 3.87], [3.37, 2.94, 5.463], [10.227, 8.785, 0.321], [5.366, 8.316, 6.531], [5.381, 4.284, 3.808], [0.976, 8.489, 2.878], [7.835, 9.181, 10.561], [4.087, 6.025, 5.526], [8.875, 3.496, 10.675], [8.951, 7.791, 2.89], [6.04, 6.237, 8.514], [10.515, 1.61, 9.328], [8.784, 4.308, 4.789], [10.356, 2.142, 6.309], [5.846, 4.278, 10.324], [7.101, 2.251, 5.766], [3.538, 1.867, 2.788], [0.019, 7.505, 8.439], [7.635, 3.548, 8.052], [9.554, 5.303, 7.199], [1.29, 3.007, 0.884], [1.789, 8.077, 6.042], [7.787, 0.769, 8.068], [8.525, 6.19, 9.692], [7.591, 5.336, 2.064], [2.356, 1.801, 7.617], [0.574, 6.082, 1.322], [3.718, 3.994, 8.524], [1.682, 0.01, 1.145], [1.75, 0.18, 5.165], [5.051, 10.13, 1.422], [7.36, 6.085, 6.209], [10.283, 10.103, 7.148], [5.136, 8.895, 9.432], [2.634, 10.123, 8.9]], "Zn": [[4.856, 2.463, 4.117], [3.463, 0.577, 1.378], [5.373, 9.886, 5.283], [0.547, 1.23, 0.239], [2.489, 3.672, 10.155], [7.26, 4.114, 3.553], [7.536, 4.97, 0.181], [2.138, 9.097, 4.349], [8.758, 3.205, 6.462], [8.771, 2.282, 9.087], [0.465, 1.029, 7.725]]}}, "run_times": ["melt and quench on the learned potential PET-MAD-S 1.6 (with VASP's single points, to correct its pressure), 6 runs (97 to 102 atoms): 2,151 to 3,195 s each on 16 vCPUs (AMD EPYC, Intel Xeon).", "r²SCAN+rVV10 relaxation in VASP, 6 runs (97 to 102 atoms): 678 to 2,636 s each on 16 vCPUs (AMD EPYC, Intel Xeon).", "r²SCAN response to a field in VASP, 4 runs (97 to 102 atoms): 1,356 to 3,371 s each on 16 vCPUs (AMD EPYC, Intel Xeon).", "r²SCAN+rVV10 force constants in VASP, 4 runs (97 to 102 atoms): 1,301 to 1,741 s each on 16 vCPUs (AMD EPYC, Intel Xeon).", "r²SCAN+rVV10 elastic constants in VASP, 6 runs (97 to 102 atoms): 2,141 to 3,279 s each on 16 vCPUs (AMD EPYC, Intel Xeon).", "HSE06 levels in VASP, 4 runs (97 to 102 atoms): 221 to 534 s each on 16 vCPUs (AMD EPYC, Intel Xeon).", "r²SCAN optical spectrum in VASP, 4 runs (97 to 102 atoms): 1,956 to 2,727 s each on 16 vCPUs (AMD EPYC)."]}